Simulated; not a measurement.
{"material": "amorphous Si₈₆N₁₄ at 2.344 g/cm³", "nominal_atomic_percent": {"N": 14.0, "Si": 86.0}, "how_its_cells_were_made": "Learned potentials (NEPs) cooled 6 melts of about 100 atoms (starting temperature 2700 to 3000 K) at 4.9 to 79 K/ps, at the stated density. Of several coolings of each, the amorphous one of lowest energy was annealed by the learned potential PET-MAD. The amorphous ones were 6 from NEP89. VASP, in r²SCAN+rVV10 without spin, then relaxed each glass's atoms at 0 K. Springs hindered gas molecules from forming while it was hot. The density is an input. So fast a quench leaves far more dangling bonds than a real film has, and the composition may really crystallise or unmix.", "cell": "Number 6 of 6. One cell's values scatter about the glass's.", "atoms_in_the_cell": {"N": 14, "Si": 86}, "structure": {"method": "A learned potential's quench, last relaxed in r²SCAN+rVV10 by our DFT code.", "cubic_cell_side_angstrom": 12.276, "positions_angstrom": {"N": [[7.12, 4.98, 8.13], [3.35, 10.89, 9.4], [11.44, 6.62, 6.08], [10.3, 2.08, 3.04], [0.13, 0.66, 6.25], [0.49, 2.48, 4.28], [12.07, 12.01, 3.49], [8.66, 7.42, 6.92], [8.54, 4.37, 2.98], [10.52, 4.23, 4.95], [9.6, 11.79, 2.21], [9.82, 5.03, 7.58], [9.46, 6.85, 4.22], [7.85, 5.09, 5.53]], "Si": [[2.72, 6.4, 2.41], [2.6, 10.55, 6.15], [6.95, 1.26, 3.47], [4.27, 5.56, 5.9], [7.47, 0.22, 9.88], [2.38, 10.19, 1.88], [5.14, 9.43, 3.66], [9.2, 11.44, 5.83], [12.01, 10.63, 9.84], [2.06, 11.58, 0.05], [2.91, 0.12, 4.77], [10.92, 9.63, 11.74], [2.35, 8.03, 10.16], [0.77, 6.83, 11.34], [4.02, 11.41, 3.03], [11.03, 7.44, 10.22], [1.68, 3.52, 5.11], [3.44, 2.53, 2.61], [9.35, 11.24, 0.53], [8.67, 2.67, 2.57], [11.12, 4.95, 6.44], [7.18, 7.66, 9.84], [7.07, 5.4, 2.67], [3.91, 3.91, 7.59], [7.33, 9.54, 2.91], [10.84, 9.11, 8.56], [5.01, 0.94, 1.93], [8.52, 8.66, 8.21], [0.65, 6.69, 1.41], [5.82, 5.26, 0.7], [3.91, 1.99, 10.48], [6.17, 2.25, 9.79], [6.9, 3.9, 11.36], [11.69, 0.52, 9.1], [5.99, 11.16, 11.22], [0.79, 7.23, 5.91], [4.28, 7.37, 7.39], [3.1, 1.74, 8.24], [10.97, 0.56, 2.4], [0.68, 3.83, 7.19], [9.99, 7.58, 5.72], [3.79, 4.53, 1.44], [2.77, 3.56, 11.84], [0.67, 9.49, 5.29], [7.67, 8.03, 12.04], [11.52, 8.62, 1.52], [3.96, 8.32, 1.91], [11.33, 4.01, 10.64], [0.69, 0.76, 4.59], [6.18, 3.52, 7.82], [1.25, 4.72, 10.6], [4.55, 9.2, 5.94], [0.31, 10.28, 3.12], [5.34, 7.48, 0.05], [0.84, 1.58, 7.65], [9.54, 7.09, 0.89], [4.27, 0.28, 12.03], [11.36, 3.31, 3.72], [8.4, 11.57, 3.51], [6.25, 4.81, 4.79], [1.43, 2.68, 1.27], [4.76, 7.72, 9.88], [12.1, 4.48, 1.82], [3.54, 11.76, 7.91], [10.83, 9.69, 6.23], [8.4, 7.37, 2.92], [7.83, 11.01, 7.79], [5.97, 2.57, 5.39], [9.1, 0.88, 11.45], [11.2, 1.71, 10.96], [10.9, 0.21, 6.93], [2.01, 10.33, 10.33], [7.33, 10.13, 0.59], [8.63, 2.91, 0.28], [5.59, 10.77, 7.34], [7.7, 5.4, 9.76], [4.9, 10.01, 9.5], [2.01, 7.31, 7.93], [3.67, 2.3, 4.97], [8.26, 5.68, 7.06], [0.18, 0.84, 0.51], [10.01, 5.35, 9.31], [2.11, 5.06, 8.51], [2.26, 5.79, 4.63], [10.27, 4.71, 0.36], [9.15, 5.11, 4.4]]}}, "density": {"method": "It's an input.", "g_per_cm3": 2.34}, "pressure": {"method": "The static pressure at that density, in r²SCAN+rVV10 by our DFT code.", "known_error": "It was within 1.5 GPa of VASP's in 19 films. It depends on the quench, and isn't a prediction of a deposited film's stress.", "gpa": -0.5}, "thermal_conductivity": {"method": "Calculated by the harmonic theory of Allen and Feldman, in r²SCAN+rVV10 without spin, by our plane-wave PAW DFT code. That relaxed the cell's atoms again at its volume, to 0.003 eV/Å, and found its force constants by perturbation theory, at 500 eV and the k-point (¼, ¼, ¼). They were interpolated to 4×4×4 wavevectors. The long-ranged forces of the Born charges are left out in this cell, where the filled and empty levels at that k-point, which may be a defect's, lie within 0.5 eV, and the levels there are smeared by 0.05 eV. A mode's diffusivity sums its couplings to the others by the heat flux, and we gave that sum's delta function a Gaussian's standard deviation of 1.2 meV, which is four spacings of the lower half of the modes. The modes have Bose–Einstein statistics, and the structure is frozen at every temperature. Anharmonicity, the long free paths of sound waves, any electrons' heat and a film's interfaces are left out.", "known_error": "It failed its check, and can read far too low. For 17 films of silicon nitride, silicon and carbon at room temperature, it gave a median 0.7 of the measured value, and 0.4 to 1.0 for eight in ten. It told them apart no better than one constant does. Hydrogenated silicon came out at a third of the measured value, and a bulk diamond-like carbon at under a tenth. Three carbon films read 0.8 to 1.5 at room temperature, and 0.4 to 0.9 at 100 K.", "cautions": ["Some of these results are doubtful; see the notes after them."], "at_300_k_w_per_m_k": 0.747, "along_x_y_and_z_at_300_k_w_per_m_k": [0.736, 0.743, 0.762], "by_temperature_w_per_m_k": {"100 K": 0.435, "150 K": 0.58, "200 K": 0.665, "250 K": 0.715, "300 K": 0.747, "400 K": 0.783, "500 K": 0.801, "600 K": 0.811}, "notes_on_the_results": {"cautions": ["In this cell, halving or doubling the Gaussian changes the value at 300 K by 12%.", "In this cell, halving or doubling the Gaussian changes the value at 100 K by 20%."]}}, "run_times": ["r²SCAN+rVV10 relaxation, perturbation theory and Allen–Feldman sums in our DFT code (100 atoms): 668 s on 16 vCPUs (AMD EPYC)."]}